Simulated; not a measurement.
{"formula": "KHg2Np3Cl12", "space_group": "C2/m", "property": "orbital make-up of the electronic states", "method": {"name": "r²SCAN+U (U = 1 eV on Np), with Löwdin's projections of the states", "program": "dft", "known_error": "We haven't tested it with a U on an f shell, and without a U another choice of orbitals often changes a share by 10 to 60% of itself, and typically moves a centre by 0.1 eV, or by 0.3 for an early metal's d and 0.7 for a metal's p."}, "notes": ["The DFT code projects the states on free atoms' orbitals, made orthogonal by Löwdin's method, and our own script averages over energy, so counts and shares are approximate.", "A shell's centre is the mean energy of the middle 80% of its filled states, over all its element's atoms, and its marks are the means around their 10% and 90% points. Its count includes its share of the bonds, so a formally empty shell has one too.", "Energies are from the valence-band top, and states are counted down to −12 eV, or −17 for K 3p, Hg 5d, Np 6d and Cl 3p. A shell may have gaps between its marks, so its centre is a mean and needn't be a level. Weight in a distant band can pull a mark far out, and the centre too.", "The U lowers the filled states of the shell that it acts on and raises the empty ones, so these figures depend on its size.", "In reality the 5f states of Np are much changed by spin–orbit coupling and by correlation, which are left out, so their figures are only a rough guide.", "The shares of the highest filled and the lowest empty state are means over any states that are degenerate with them. Those within 0.3 eV can differ, since a flatter band nearby can outweigh that state.", "The d shell of Np is wide enough to take in part of the neighbours' states, so its weight in the filled states can be too high.", "These states are calculated without spin–orbit coupling, which would split Hg 5d.", "The remaining notes are on the crystal's structure and ground state.", "The ground state's moments on neptunium are the spins alone, without the orbital moments that spin–orbit coupling brings. The real moments on neptunium, and their order, may be quite different, or they may vanish.", "The ground state's two gaps alone don't show whether spin–orbit coupling has inverted the bands.", "With spin–orbit coupling a gap in r²SCAN+U is usually too narrow, unless the bands are inverted, so it needn't be nearer the real one than the gap without.", "r²SCAN+U can choose the wrong magnetic order, or give one to a crystal that really has none.", "With a U, an order of the f orbitals can distort a crystal far more than it really does."], "caution": "Some of these results are doubtful; see the notes after them.", "structure": {"cell": {"a": 17.929, "b": 10.167, "c": 10.844, "beta": 122.32}, "sites": [["K", "2a", 0, 0, 0], ["Hg", "4i", 0.4434, 0, 0.3189], ["Np", "2c", 0, 0, 0.5], ["Np", "4f", 0.25, 0.25, 0.5], ["Cl", "4i", 0.0544, 0, 0.778], ["Cl", "4i", 0.312, 0, 0.5599], ["Cl", "8j", 0.1244, 0.1948, 0.5514], ["Cl", "8j", 0.1478, 0.1963, 0.2323]], "relaxed_in": "r²SCAN+U (U = 1 eV on Np)", "starting_structure": "a calculated one from the Alexandria database"}, "values": {"filled_shells": {"K 3p": {"electrons_per_atom": 6.0, "centre_eV": -12.85, "lower_mark_eV": -13.0, "upper_mark_eV": -12.7}, "Hg 5d": {"electrons_per_atom": 10.0, "centre_eV": -4.19, "lower_mark_eV": -4.4, "upper_mark_eV": -4.0}, "Np 6d": {"electrons_per_atom": 1.9, "centre_eV": null, "lower_mark_eV": null, "upper_mark_eV": -2.8}, "Np 5f": {"electrons_per_atom": 3.9, "centre_eV": -1.9, "lower_mark_eV": -3.5, "upper_mark_eV": -0.2}, "Cl 3p": {"electrons_per_atom": 5.3, "centre_eV": -3.18, "lower_mark_eV": -4.5, "upper_mark_eV": -2.0}}, "shares_within_0.3_eV_of_the_valence_band_top_percent": {"Np 5f": 43, "Cl 3p": 7, "the rest": 49}, "shares_within_0.3_eV_of_the_conduction_band_bottom_percent": {"Np 5f": 85, "Cl 3p": 12, "Np 6d": 1, "the rest": 2}, "shares_of_the_highest_filled_state_percent": {"Np 5f": 83, "Cl 3p": 15, "the rest": 1}, "shares_of_the_lowest_empty_state_percent": {"Np 5f": 91, "Cl 3p": 6, "the rest": 3}, "other_spins_edge_below_the_valence_band_top_eV": 0.2, "other_spins_edge_above_the_conduction_band_bottom_eV": 0.94, "top_and_bottom_have_opposite_spins": false}, "ground_state": {"method": "r²SCAN+U", "program": "dft", "energy_above_hull_meV_per_atom": 199, "magnetic_order": "ferromagnetic", "kind_of_order_is_decided_in_this_method": false}, "notes_on_the_results": {"notes": ["Part of Np 6d lies far down, among the s bands, which pull its lower mark down to −15.6 eV, and can pull its centre too, which comes out at −5.91 eV, so neither is given as a value.", "The highest energy at which K 3p holds most of the states is −12.69 eV, and the next band begins 7.15 eV above that.", "The rest of the states lies in shells that aren't named, such as most elements' outer s, or in no orbital, as between the atoms. At the valence-band top it is so large that the named shells are a poor description. Most metals' empty p shells aren't projected on, so their neighbours' counts and shares take in part of that weight.", "The remaining notes are on the crystal's structure and ground state.", "The crystal's relaxation began in space group R-3m with 18 atoms in the primitive cell, and didn't keep that symmetry.", "The magnetic order is undecided, since the lowest states are too close to rank with confidence.", "The electrons with a U may settle in several states, and this is the lowest that a search found in this cell."]}, "run_times": {"this_property": ["r²SCAN+U single point with density of states (18 atoms, 4×4×4 k-mesh, 384-point k-mesh for the density of states, spin-polarised): 5.6 min on 16 vCPUs (Intel Xeon)."]}}